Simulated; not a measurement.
{"formula": "InN", "crystal": "InN", "space_group": "P6_3mc", "property": "how much a point defect lowers the lattice thermal conductivity", "of": {"defect": "Zr on In's site", "site": "2b (0.3333, 0.6667, -0.0022)", "charge": 1, "unpaired_electrons": 0, "guest's_distance_from_that_site_in_r²SCAN_Å": 0.02, "masses_amu": {"Zr": 91.2, "In": 114.8}, "1e20_per_cm3_as_percent_of_the_atoms": 0.16}, "series": ["Defects on In's site in InN, at a charge of +1, as scatterers of heat", "Zr on In's site in InN, at each charge, as a scatterer of heat", "Zr on In's site in different crystals, at a charge of +1, as a scatterer of heat"], "method": {"programs": "VASP 6.6.1 for the forces, phono3py 4.13 for three-phonon scattering and the Boltzmann equation, FourPhonon 1.3 for four-phonon scattering, and our own scripts for the sum over the three lowest branches, isotope scattering (by Tamura's formula), relaxations, force constants and T-matrix", "steps": ["The defect's spin and starting structure were taken from a separate search of ours in VASP, among several structures. By that search's energies in r²SCAN, set against HSE06's band edges, this is its stable charge for Fermi levels from 0 to 0.67 eV above the valence-band top, in a gap of 0.68 eV.", "It was relaxed in r²SCAN in supercells of 72 and 192 sites, and from r²SCAN's structure in HSE06 and in PBEsol in 72, each at that method's own lattice constants, in a uniform background charge. Since one k-point can distort a defect in the small supercell, r²SCAN relaxed it there with 3 symmetric ones, and the force that one alone then leaves was taken out of the other two methods' relaxations. Its distances and stretching constants are given for the large supercell in r²SCAN, and for the small one in the other two.", "In each of those, force constants were calculated for the guest and its first neighbours, and for any far-moved or spin-bearing atoms and their neighbours, by moves of ±0.02 Å, with symmetry used for equivalent atoms. In r²SCAN's small supercell that was done for the nearest 18 atoms, out to about the second neighbours, and every method takes the outer ones' part from there. HSE06 and PBEsol take the change from the small supercell to the large one from r²SCAN. Further out, to about 10 Å, the change in the force constants comes from the defect's strain and the pure crystal's third-order constants.", "Each phonon's rate of scattering is the T-matrix's, which holds to all orders for one defect in an endless crystal (after Mingo and others, 2010). It's averaged over the defect's orientations, multiplied by the concentration, and added to the phonon's other rates. A rate that is given for a frequency is a weighted mean over the phonons within about 12% of it, each scaled to it as the fourth power (or within about 20% and as the square, for the pure crystal's). So near a sharp resonance it can be far from the rate at that very frequency. Mass and bonds interfere, so their separate parts don't add up to the whole. A resonance here is a frequency at which one scattering channel's phase shift rises through an odd multiple of π/2, where that channel scatters as strongly as it can. It may be sharp or very broad, and is counted only if the shift goes on by at least 0.1π before it falls back. The shifts are found with the crystal's spectrum smoothed over about 0.2% of its highest frequency, so a resonance that needs a sharper feature of that spectrum, such as a flat band's edge, isn't counted. In 200 tests on coarser grids of frequencies and wavevectors, 96% gave the same result within 3%. In the others the lowest resonance moved by up to 60%, or was found on only one grid.", "The pure crystal was relaxed in each method, at 0 K and with no thermal expansion. HSE06's was relaxed in r²SCAN with the hybrid's change in the forces and stress added, as found in a supercell of 72 atoms.", "Its harmonic force constants come from moving each atom by ±0.02 Å, in r²SCAN in a supercell of 192 atoms. HSE06's and PBEsol's are those, plus the method's own difference from r²SCAN in 72 atoms. Each supercell has one k-point, away from Γ, and a cutoff of 420 eV. The dipoles' long-range part has VASP's Born charges in PBEsol, and the electronic permittivity in HSE06 from our DFT code. It's multiplied by 1.08 in HSE06 and 0.89 in PBEsol, as fitted to their distant force constants.", "Its third- and fourth-order constants were fitted to the forces in small, randomly shaken supercells, in r²SCAN and in PBEsol. HSE06 has no fit of its own. It takes r²SCAN's, with the third order multiplied by 1.02, the ratio of the two methods' cubic forces in one shaken supercell.", "The conductivity is the lattice's alone, with three-phonon, four-phonon and natural isotope scattering, and is a mean over directions unless one is named. Relaxation times were summed over a mesh of 10,625 wavevectors, except in the three lowest branches, which our own script summed over 6,000 distinct ones that crowd towards Γ. There the three- and four-phonon rates are interpolated, with the three-phonon ones near Γ calculated on meshes two and four times as fine. For longer waves than were calculated, both are taken to fall as the square of the frequency. What the full solution of the Boltzmann equation adds to the relaxation times' result was taken from a mesh of 2,025 wavevectors, and the tunnelling between branches was added."], "known_error": "This method missed our pass mark against measurements at 300 K. For 11 impurities that give few free carriers, r²SCAN's added thermal resistivity is typically off by a factor of 1.6, either way, where the mark was 1.5. The worst three are off by 2.5 to 3, and the conductivity itself typically by 22%. Of 21 pairs of their samples that differ clearly, 15 are in the right order. A twelfth impurity gave no result. It's much worse for dopants that give free carriers. For five in Si, 3C-SiC and GaN, the measured added resistivity is typically four times r²SCAN's, and can be far more, probably because the carriers' own scattering is left out. So these values aren't those of a crystal with that many free carriers. The change in the force constants is cut off beyond the nearest atoms, in every method alike. Against r²SCAN's own forces for a frozen sound wave, on ten dopants, that put the bonds' part of the scattering off by about 10% in the middle of the acoustic band, and by a typical factor of 1.5 (2.7 at worst) at the lowest frequencies tested, either way. Against published calculations of 12 defects, r²SCAN's added resistivity is within 40% for nine. For three shallow dopants it's about two to four times smaller than theirs, which we haven't explained."}, "results": {"r²SCAN": {"mean_conductivity_at_300_K_without_free_carriers_W_per_m_K": {"pure": 114, "1e17 per cm³": 114, "1e18 per cm³": 113, "1e19 per cm³": 106, "1e20 per cm³": 79.4, "1e21 per cm³": 38.6}, "defects_per_cm3_that_lower_it_by": {"a tenth": 1.7e+19, "half": 3.5e+20}, "with_1e20_defects_per_cm3": {"fall_at_300_K_percent": 30, "added_thermal_resistivity_at_300_K_m_K_per_kW": 3.8, "conductivity_at_300_K_with_part_of_the_scattering_W_per_m_K": {"the change of mass alone": 101, "the change of the bonds alone": 87.7}, "other_conductivities_W_per_m_K": {"across c, at 300 K": {"pure": 111, "with_defects": 77.4}, "along c, at 300 K": {"pure": 120, "with_defects": 83.6}, "at 200 K": {"pure": 196, "with_defects": 122}, "at 400 K": {"pure": 78.2, "with_defects": 58.8}, "at 600 K": {"pure": 46.4, "with_defects": 38.3}, "with boundaries that limit free paths to 20 nm, at 300 K": {"pure": 12.7, "with_defects": 11.0}, "with boundaries that limit free paths to 100 nm, at 300 K": {"pure": 35.3, "with_defects": 26.8}, "with boundaries that limit free paths to 1000 nm, at 300 K": {"pure": 80.0, "with_defects": 54.3}}, "below_which_half_of_the_heat_is_carried_by_relaxation_times_at_300_K": {"frequency_THz": {"pure": 2.7}, "free_path_nm": {"pure": 260}}, "mean_scattering_rates_of_phonons_at_300_K_per_ns": {"0.5 THz": {"by_the_defects": 0.006, "by_their_mass_alone": 0.00085, "by_their_bonds_alone": 0.0052, "in_the_pure_crystal": 1.4}, "1 THz": {"by_the_defects": 0.093, "by_their_mass_alone": 0.014, "by_their_bonds_alone": 0.078, "in_the_pure_crystal": 3.0}, "1.5 THz": {"by_the_defects": 0.47, "by_their_mass_alone": 0.074, "by_their_bonds_alone": 0.38, "in_the_pure_crystal": 5.3}, "2 THz": {"by_the_defects": 1.5, "by_their_mass_alone": 0.27, "by_their_bonds_alone": 1.1, "in_the_pure_crystal": 11}, "3 THz": {"by_the_defects": 11, "by_their_mass_alone": 3.2, "by_their_bonds_alone": 7.2, "in_the_pure_crystal": 38}, "4 THz": {"by_the_defects": 31, "by_their_mass_alone": 5.9, "by_their_bonds_alone": 20, "in_the_pure_crystal": 25}}}, "lowest_resonance": "none up to 5.7 THz, below which over 90% of the pure crystal's heat is carried", "the_guest's_neighbours": [{"to": "4 N", "distance_Å": 2.09, "stretching_constant_eV_per_Å2": 10.4}], "In's_neighbours_in_the_pure_crystal": [{"to": "3 N", "distance_Å": 2.16, "stretching_constant_eV_per_Å2": 7.0}, {"to": "1 N", "distance_Å": 2.17, "stretching_constant_eV_per_Å2": 6.5}], "principal_stiffnesses_against_moving_that_atom_alone_eV_per_Å2": {"Zr": [21.6, 23.7, 23.7], "In in the pure crystal": [13.9, 14.7, 14.7]}}, "HSE06": {"mean_conductivity_at_300_K_without_free_carriers_W_per_m_K": {"pure": 128, "1e17 per cm³": 128, "1e18 per cm³": 127, "1e19 per cm³": 118, "1e20 per cm³": 87.7, "1e21 per cm³": 43.6}, "defects_per_cm3_that_lower_it_by": {"a tenth": 1.5e+19, "half": 3.4e+20}, "with_1e20_defects_per_cm3": {"fall_at_300_K_percent": 31, "added_thermal_resistivity_at_300_K_m_K_per_kW": 3.6, "conductivity_at_300_K_with_part_of_the_scattering_W_per_m_K": {"the change of mass alone": 112, "the change of the bonds alone": 97.1}, "other_conductivities_W_per_m_K": {"across c, at 300 K": {"pure": 126, "with_defects": 86.1}, "along c, at 300 K": {"pure": 132, "with_defects": 90.8}, "at 200 K": {"pure": 221, "with_defects": 135}, "at 400 K": {"pure": 87.6, "with_defects": 64.9}, "at 600 K": {"pure": 52.0, "with_defects": 42.5}, "with boundaries that limit free paths to 20 nm, at 300 K": {"pure": 13.3, "with_defects": 11.5}, "with boundaries that limit free paths to 100 nm, at 300 K": {"pure": 37.6, "with_defects": 28.3}, "with boundaries that limit free paths to 1000 nm, at 300 K": {"pure": 87.7, "with_defects": 58.0}}, "below_which_half_of_the_heat_is_carried_by_relaxation_times_at_300_K": {"frequency_THz": {"pure": 2.8}, "free_path_nm": {"pure": 280}}, "mean_scattering_rates_of_phonons_at_300_K_per_ns": {"0.5 THz": {"by_the_defects": 0.0051, "by_their_mass_alone": 0.00076, "by_their_bonds_alone": 0.0043, "in_the_pure_crystal": 1.1}, "1 THz": {"by_the_defects": 0.077, "by_their_mass_alone": 0.012, "by_their_bonds_alone": 0.065, "in_the_pure_crystal": 2.6}, "1.5 THz": {"by_the_defects": 0.38, "by_their_mass_alone": 0.065, "by_their_bonds_alone": 0.31, "in_the_pure_crystal": 4.8}, "2 THz": {"by_the_defects": 1.2, "by_their_mass_alone": 0.23, "by_their_bonds_alone": 0.91, "in_the_pure_crystal": 9.6}, "3 THz": {"by_the_defects": 8.7, "by_their_mass_alone": 3.0, "by_their_bonds_alone": 6.0, "in_the_pure_crystal": 38}, "4 THz": {"by_the_defects": 26, "by_their_mass_alone": 5.9, "by_their_bonds_alone": 17, "in_the_pure_crystal": 25}}}, "lowest_resonance": "none up to 5.9 THz, below which over 90% of the pure crystal's heat is carried", "the_guest's_neighbours": [{"to": "4 N", "distance_Å": 2.08, "stretching_constant_eV_per_Å2": 10.3}], "In's_neighbours_in_the_pure_crystal": [{"to": "4 N", "distance_Å": 2.16, "stretching_constant_eV_per_Å2": 6.9}], "principal_stiffnesses_against_moving_that_atom_alone_eV_per_Å2": {"Zr": [22.0, 24.2, 24.2], "In in the pure crystal": [14.2, 15.1, 15.1]}}, "PBEsol": {"mean_conductivity_at_300_K_without_free_carriers_W_per_m_K": {"pure": 109, "1e17 per cm³": 109, "1e18 per cm³": 108, "1e19 per cm³": 102, "1e20 per cm³": 76.4, "1e21 per cm³": 36.1}, "defects_per_cm3_that_lower_it_by": {"a tenth": 1.8e+19, "half": 3.5e+20}, "with_1e20_defects_per_cm3": {"fall_at_300_K_percent": 30, "added_thermal_resistivity_at_300_K_m_K_per_kW": 3.9, "conductivity_at_300_K_with_part_of_the_scattering_W_per_m_K": {"the change of mass alone": 96.8, "the change of the bonds alone": 84.5}, "other_conductivities_W_per_m_K": {"across c, at 300 K": {"pure": 106, "with_defects": 74.5}, "along c, at 300 K": {"pure": 115, "with_defects": 80.3}, "at 200 K": {"pure": 188, "with_defects": 117}, "at 400 K": {"pure": 74.4, "with_defects": 56.5}, "at 600 K": {"pure": 43.9, "with_defects": 36.7}, "with boundaries that limit free paths to 20 nm, at 300 K": {"pure": 12.3, "with_defects": 10.6}, "with boundaries that limit free paths to 100 nm, at 300 K": {"pure": 33.9, "with_defects": 26.0}, "with boundaries that limit free paths to 1000 nm, at 300 K": {"pure": 76.4, "with_defects": 52.4}}, "below_which_half_of_the_heat_is_carried_by_relaxation_times_at_300_K": {"frequency_THz": {"pure": 2.6}, "free_path_nm": {"pure": 280}}, "mean_scattering_rates_of_phonons_at_300_K_per_ns": {"0.5 THz": {"by_the_defects": 0.0075, "by_their_mass_alone": 0.00091, "by_their_bonds_alone": 0.0065, "in_the_pure_crystal": 1.4}, "1 THz": {"by_the_defects": 0.12, "by_their_mass_alone": 0.015, "by_their_bonds_alone": 0.1, "in_the_pure_crystal": 3.1}, "1.5 THz": {"by_the_defects": 0.59, "by_their_mass_alone": 0.08, "by_their_bonds_alone": 0.49, "in_the_pure_crystal": 5.5}, "2 THz": {"by_the_defects": 1.9, "by_their_mass_alone": 0.3, "by_their_bonds_alone": 1.5, "in_the_pure_crystal": 11}, "3 THz": {"by_the_defects": 12, "by_their_mass_alone": 3.2, "by_their_bonds_alone": 8.0, "in_the_pure_crystal": 37}, "4 THz": {"by_the_defects": 34, "by_their_mass_alone": 5.8, "by_their_bonds_alone": 21, "in_the_pure_crystal": 23}}}, "lowest_resonance": "none up to 5.5 THz, below which over 90% of the pure crystal's heat is carried", "the_guest's_neighbours": [{"to": "4 N", "distance_Å": 2.08, "stretching_constant_eV_per_Å2": 10.3}], "In's_neighbours_in_the_pure_crystal": [{"to": "4 N", "distance_Å": 2.16, "stretching_constant_eV_per_Å2": 6.8}], "principal_stiffnesses_against_moving_that_atom_alone_eV_per_Å2": {"Zr": [21.1, 23.1, 23.1], "In in the pure crystal": [13.5, 14.2, 14.2]}}}, "agreement": "At 300 K, 1e20 of these defects per cm³ lower the mean conductivity by 30% in r²SCAN, 31% in HSE06 and 30% in PBEsol. So the methods agree closely on the added resistivity, whose largest value is 1.08 times the smallest. Beside that of the In that it replaces, the guest's mean stiffness is 59% higher in r²SCAN, 58% higher in HSE06 and 60% higher in PBEsol. In every method the change of the bonds alone scatters more than that of mass. None of them has a resonance in the range that was searched.", "structure": {"host": {"cell_in_Å": {"r²SCAN": {"a": 3.552, "c": 5.729}, "HSE06": {"a": 3.541, "c": 5.712}, "PBEsol": {"a": 3.538, "c": 5.716}}, "sites_in_r²SCAN": [["In", "2b", 0.3333, 0.6667, -0.0022], ["N", "2b", 0.3333, 0.6667, 0.3772]], "starting_structure": "a measured one from the Crystallography Open Database"}, "the_guest's_place_in_r²SCAN_as_fractions_of_the_cell": [0.333, 0.666, 0.995], "nearby_atoms_in_r²SCAN_in_Å_from_the_guest_with_x_along_a_and_y_in_the_plane_of_a_and_b": [["Zr", 0.0, 0.0, 0.0], ["N", 0.0, 0.0, 2.09], ["N", 1.72, -0.99, -0.65], ["N", 0.0, 1.99, -0.65], ["N", -1.72, -0.99, -0.65], ["N", 0.0, 0.0, -3.52], ["In", 1.79, -1.03, -2.87], ["In", 0.0, 2.06, -2.87], ["In", -1.79, -1.03, -2.87], ["In", 1.79, -1.03, 2.88], ["In", 0.0, 2.06, 2.88], ["In", -1.79, -1.03, 2.88], ["In", -1.79, 3.09, 0.02], ["In", 1.78, -3.09, 0.02], ["In", 3.57, 0.01, 0.02], ["In", 1.79, 3.09, 0.02], ["In", -3.57, 0.01, 0.02], ["In", -1.78, -3.09, 0.02]]}, "notes": {"on all the methods": ["These values are for this defect alone, spread at random, with no clusters or precipitates. The higher concentrations may be far more than the crystal can dissolve.", "A charged defect comes with free carriers or with other defects that balance its charge, and their own scattering is left out, as is any heat that carriers conduct. For a shallow dopant, the free carriers can scatter more than the dopant does.", "The charge's pull on the ions is included only within the supercell. In 16 tests in r²SCAN, carrying it on to 11 Å by Coulomb's law typically raised the added resistivity by about 10% (from −4 to +21%), so it's probably a little low here, unless other charges screen that pull. The rates at the lowest frequencies typically rose by half, and at most nearly threefold, while some others fell. In 56 more tests it moved the lowest resonance by over 10% in about a tenth, and at most by a factor of two.", "Spin–orbit coupling is left out.", "In r²SCAN, the added resistivity at 1e20 per cm³ changes by 1.6% without the finest mesh of wavevectors, by relaxation times, and by 6.6% if the second neighbours' own force constants come from the strain alone.", "The pure crystal's band gap closes, or nearly so, at Γ in PBEsol. The supercells' k-points avoid Γ, and have a gap.", "The pure crystal's own force constants and scattering rates were calculated once beforehand, in 780 core-hours, which the runs below leave out.", "VASP prints its BRMIX warning once in a charged cell's first, rough run, since that starts from neutral atoms' density. That one is harmless."]}, "run_times": ["r²SCAN relaxation in VASP, 2 runs (72 to 192 atoms): 987 to 3,369 s each on 32 vCPUs (AMD EPYC).", "r²SCAN relaxation in VASP (72 atoms): 184 s on 16 vCPUs (Intel Xeon).", "r²SCAN force constants in VASP, 3 runs (72 atoms): 1,262 to 3,109 s each on 16 vCPUs (Intel Xeon).", "the change in the force constants, and the supercell's stability, 4 runs: 1 to 3 s each on 4 vCPUs (AMD EPYC).", "r²SCAN force constants in VASP, 3 runs (192 atoms): 3,552 to 4,649 s each on 32 vCPUs (AMD EPYC, Intel Xeon).", "the T-matrix, and the Boltzmann equation in phono3py, 3 runs: 194 to 365 s each on 16 vCPUs (AMD EPYC, Intel Xeon).", "the scattering's phase shifts, for any resonances, 3 runs: 68 to 104 s each on 16 vCPUs (AMD EPYC, Intel Xeon).", "HSE06 relaxation in VASP (72 atoms): 615 s on 32 vCPUs (AMD EPYC).", "HSE06 force constants in VASP, 3 runs (72 atoms): 1,524 to 1,874 s each on 32 vCPUs (AMD EPYC, Intel Xeon).", "PBEsol relaxation in VASP (72 atoms): 179 s on 16 vCPUs (Intel Xeon).", "PBEsol force constants in VASP (72 atoms): 1,010 s on 16 vCPUs (Intel Xeon)."]}